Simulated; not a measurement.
{"formula": "NiRuP6", "space_group": "C2/m", "property": "band gap", "method": {"name": "HSE06, without phonons or spin–orbit coupling", "program": "dft", "known_error": "In our tests HSE06 closed several narrow gaps, of up to 0.3 eV, and an optical one of 0.75 eV. A zero can also be false where the real crystal has a lower symmetry."}, "structure": {"cell": {"a": 11.104, "b": 7.934, "c": 7.903, "beta": 134.6}, "sites": [["Ni", "4e", 0.25, 0.25, 0], ["Ru", "4f", 0.25, 0.25, 0.5], ["P", "4i", 0.146, 0, 0.2856], ["P", "4i", 0.1471, 0, 0.0033], ["P", "8j", 0.0017, 0.3581, 0.8545], ["P", "8j", 0.1419, 0.1469, 0.6452]], "relaxed_in": "r²SCAN", "starting_structure": "a calculated one from the Alexandria database"}, "values": {"band_gap_eV": 0.0}, "ground_state": {"method": "r²SCAN", "program": "dft", "energy_above_hull_meV_per_atom": 31, "band_gap_eV": 0.0, "magnetic_order": "none"}, "notes_on_the_results": {"notes": ["The valence and conduction bands overlap, by at least 0.13 eV."]}, "run_times": {"this_property": ["HSE06 single point with band energies (16 atoms, 4×4×4 k-mesh, bands at 5 k-points): 31 s on 16 vCPUs (AMD EPYC)."]}}